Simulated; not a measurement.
{"formula": "LiUO2(AsO4)·4H2O", "space_group": "P4/n", "property": "infrared spectrum", "method": {"name": "r²SCAN+rVV10, from the harmonic vibrations at Γ and the Born charges, with the response to a field in r²SCAN", "program": "dft", "known_error": "In our tests of r²SCAN on 200 measured infrared and Raman lines of 41 crystals, half of the frequencies were within 1.6% and nine in ten within 7%, soft ones worst, but no intensity was compared with a measurement."}, "notes": ["By symmetry, the optical modes are 15Ag + 14Bg + 17Eg, seen in Raman spectra alone; 16Au + 16Eu, seen in infrared spectra alone; and 12Bu, seen in neither.", "Only a few kinds of bond are examined in naming a mode's motion, so it may also stretch others.", "The lines are at their harmonic, transverse frequencies. Stability away from Γ wasn't calculated. Intensities are areas, averaged over directions and for a mole of the formula as it's written. A relative one has the largest as 100, and is null where symmetry forbids the line. Brackets give the direction of the field that is absorbed. Only the main shares of the kinetic energy are given.", "In our test on UO₂F₂, two programs' U–O stretches differed by 5 to 7%.", "Harmonic stretches of bonds to H lie several per cent above the real ones.", "The values leave out spin–orbit coupling.", "The remaining notes are on the crystal's structure and ground state.", "Where empty 5f levels set the gap, that in r²SCAN+rVV10 can be far narrower than a hybrid functional's, and we haven't tested it against measurement.", "With spin–orbit coupling a gap in r²SCAN+rVV10 is usually too narrow, so it needn't be nearer the real one than the gap without."], "values": {"infrared_active_lines": 32, "strongest_line_cm-1": 3423, "its_intensity_km_per_mol": 4230, "total_intensity_km_per_mol": 16984, "highest_polar_longitudinal_frequency_cm-1": 3522, "lines": [{"frequency_cm-1": 46, "symmetry": "Eg", "relative_intensity": null, "raman_active": true, "kinetic_energy": "U 65%, O 21%"}, {"frequency_cm-1": 58, "symmetry": "Eu (⊥ c)", "relative_intensity": 0, "raman_active": false, "kinetic_energy": "O 70%", "motion": "shifts H₂O groups"}, {"frequency_cm-1": 67, "symmetry": "Ag", "relative_intensity": null, "raman_active": true, "kinetic_energy": "U 83%, O 17%"}, {"frequency_cm-1": 93, "symmetry": "Eg", "relative_intensity": null, "raman_active": true, "kinetic_energy": "O 81%"}, {"frequency_cm-1": 93, "symmetry": "Bg", "relative_intensity": null, "raman_active": true, "kinetic_energy": "O 57%, As 31%"}, {"frequency_cm-1": 99, "symmetry": "Eu (⊥ c)", "relative_intensity": 0, "raman_active": false, "kinetic_energy": "O 80%"}, {"frequency_cm-1": 101, "symmetry": "Au (∥ c)", "relative_intensity": 0, "raman_active": false, "kinetic_energy": "O 45%, U 35%"}, {"frequency_cm-1": 113, "symmetry": "Ag", "relative_intensity": null, "raman_active": true, "kinetic_energy": "O 89%", "motion": "shifts H₂O groups"}, {"frequency_cm-1": 124, "symmetry": "Eg", "relative_intensity": null, "raman_active": true, "kinetic_energy": "O 84%", "motion": "shifts H₂O groups"}, {"frequency_cm-1": 135, "symmetry": "Bg", "relative_intensity": null, "raman_active": true, "kinetic_energy": "O 71%, As 16%", "motion": "shifts H₂O groups"}, {"frequency_cm-1": 153, "symmetry": "Au (∥ c)", "relative_intensity": 0, "raman_active": false, "kinetic_energy": "O 89%", "motion": "shifts H₂O groups"}, {"frequency_cm-1": 161, "symmetry": "Eg", "relative_intensity": null, "raman_active": true, "kinetic_energy": "O 73%"}, {"frequency_cm-1": 168, "symmetry": "Au (∥ c)", "relative_intensity": 2, "raman_active": false, "kinetic_energy": "O 59%, As 25%"}, {"frequency_cm-1": 173, "symmetry": "Eu (⊥ c)", "relative_intensity": 1, "raman_active": false, "kinetic_energy": "O 88%"}, {"frequency_cm-1": 176, "symmetry": "Bu", "relative_intensity": null, "raman_active": false, "kinetic_energy": "O 93%", "motion": "shifts H₂O groups"}, {"frequency_cm-1": 178, "symmetry": "Ag", "relative_intensity": null, "raman_active": true, "kinetic_energy": "O 98%"}, {"frequency_cm-1": 180, "symmetry": "Eg", "relative_intensity": null, "raman_active": true, "kinetic_energy": "O 80%"}, {"frequency_cm-1": 188, "symmetry": "Bu", "relative_intensity": null, "raman_active": false, "kinetic_energy": "O 98%"}, {"frequency_cm-1": 196, "symmetry": "Eu (⊥ c)", "relative_intensity": 0, "raman_active": false, "kinetic_energy": "O 88%", "motion": "shifts H₂O groups"}, {"frequency_cm-1": 204, "symmetry": "Ag", "relative_intensity": null, "raman_active": true, "kinetic_energy": "O 89%", "motion": "shifts H₂O groups"}, {"frequency_cm-1": 218, "symmetry": "Eu (⊥ c)", "relative_intensity": 9, "raman_active": false, "kinetic_energy": "O 81%", "motion": "shifts H₂O groups"}, {"frequency_cm-1": 222, "symmetry": "Eg", "relative_intensity": null, "raman_active": true, "kinetic_energy": "O 86%", "motion": "shifts H₂O groups"}, {"frequency_cm-1": 223, "symmetry": "Bg", "relative_intensity": null, "raman_active": true, "kinetic_energy": "O 79%", "motion": "shifts H₂O groups"}, {"frequency_cm-1": 229, "symmetry": "Au (∥ c)", "relative_intensity": 0, "raman_active": false, "kinetic_energy": "O 83%", "motion": "shifts H₂O groups"}, {"frequency_cm-1": 231, "symmetry": "Eg", "relative_intensity": null, "raman_active": true, "kinetic_energy": "O 88%"}, {"frequency_cm-1": 233, "symmetry": "Bu", "relative_intensity": null, "raman_active": false, "kinetic_energy": "O 92%", "motion": "shifts H₂O groups"}, {"frequency_cm-1": 237, "symmetry": "Eu (⊥ c)", "relative_intensity": 9, "raman_active": false, "kinetic_energy": "O 86%"}, {"frequency_cm-1": 242, "symmetry": "Bg", "relative_intensity": null, "raman_active": true, "kinetic_energy": "O 83%", "motion": "shifts H₂O groups"}, {"frequency_cm-1": 271, "symmetry": "Eu (⊥ c)", "relative_intensity": 5, "raman_active": false, "kinetic_energy": "O 58%, As 25%"}, {"frequency_cm-1": 280, "symmetry": "Ag", "relative_intensity": null, "raman_active": true, "kinetic_energy": "O 88%", "motion": "shifts H₂O groups"}, {"frequency_cm-1": 288, "symmetry": "Eg", "relative_intensity": null, "raman_active": true, "kinetic_energy": "O 71%"}, {"frequency_cm-1": 291, "symmetry": "Au (∥ c)", "relative_intensity": 0, "raman_active": false, "kinetic_energy": "O 90%"}, {"frequency_cm-1": 293, "symmetry": "Bu", "relative_intensity": null, "raman_active": false, "kinetic_energy": "O 90%", "motion": "shifts H₂O groups"}, {"frequency_cm-1": 309, "symmetry": "Bg", "relative_intensity": null, "raman_active": true, "kinetic_energy": "O 93%"}, {"frequency_cm-1": 391, "symmetry": "Eu (⊥ c)", "relative_intensity": 17, "raman_active": false, "kinetic_energy": "O 78%, As 17%"}, {"frequency_cm-1": 395, "symmetry": "Bu", "relative_intensity": null, "raman_active": false, "kinetic_energy": "O 96%"}, {"frequency_cm-1": 404, "symmetry": "Eg", "relative_intensity": null, "raman_active": true, "kinetic_energy": "O 75%, As 17%"}, {"frequency_cm-1": 415, "symmetry": "Ag", "relative_intensity": null, "raman_active": true, "kinetic_energy": "O 98%"}, {"frequency_cm-1": 440, "symmetry": "Au (∥ c)", "relative_intensity": 0, "raman_active": false, "kinetic_energy": "Li 62%, H 22%"}, {"frequency_cm-1": 461, "symmetry": "Bg", "relative_intensity": null, "raman_active": true, "kinetic_energy": "O 73%"}, {"frequency_cm-1": 465, "symmetry": "Eu (⊥ c)", "relative_intensity": 3, "raman_active": false, "kinetic_energy": "Li 74%, O 21%"}, {"frequency_cm-1": 468, "symmetry": "Eg", "relative_intensity": null, "raman_active": true, "kinetic_energy": "Li 61%, O 28%"}, {"frequency_cm-1": 473, "symmetry": "Bg", "relative_intensity": null, "raman_active": true, "kinetic_energy": "Li 56%, H 24%, O 19%"}, {"frequency_cm-1": 489, "symmetry": "Au (∥ c)", "relative_intensity": 5, "raman_active": false, "kinetic_energy": "O 77%, As 16%"}, {"frequency_cm-1": 499, "symmetry": "Bu", "relative_intensity": null, "raman_active": false, "kinetic_energy": "H 99%", "motion": "turns H₂O groups"}, {"frequency_cm-1": 543, "symmetry": "Eu (⊥ c)", "relative_intensity": 0, "raman_active": false, "kinetic_energy": "H 93%", "motion": "turns H₂O groups"}, {"frequency_cm-1": 552, "symmetry": "Bu", "relative_intensity": null, "raman_active": false, "kinetic_energy": "H 94%", "motion": "turns H₂O groups"}, {"frequency_cm-1": 572, "symmetry": "Bg", "relative_intensity": null, "raman_active": true, "kinetic_energy": "H 70%, O 15%", "motion": "turns H₂O groups"}, {"frequency_cm-1": 592, "symmetry": "Eg", "relative_intensity": null, "raman_active": true, "kinetic_energy": "H 87%", "motion": "turns H₂O groups"}, {"frequency_cm-1": 643, "symmetry": "Ag", "relative_intensity": null, "raman_active": true, "kinetic_energy": "H 93%", "motion": "turns H₂O groups"}, {"frequency_cm-1": 645, "symmetry": "Bg", "relative_intensity": null, "raman_active": true, "kinetic_energy": "H 95%", "motion": "turns H₂O groups"}, {"frequency_cm-1": 678, "symmetry": "Eu (⊥ c)", "relative_intensity": 2, "raman_active": false, "kinetic_energy": "H 94%", "motion": "turns H₂O groups"}, {"frequency_cm-1": 691, "symmetry": "Au (∥ c)", "relative_intensity": 13, "raman_active": false, "kinetic_energy": "H 65%, Li 17%, O 17%", "motion": "turns H₂O groups"}, {"frequency_cm-1": 704, "symmetry": "Eg", "relative_intensity": null, "raman_active": true, "kinetic_energy": "H 88%", "motion": "turns H₂O groups"}, {"frequency_cm-1": 713, "symmetry": "Bu", "relative_intensity": null, "raman_active": false, "kinetic_energy": "H 93%", "motion": "turns H₂O groups"}, {"frequency_cm-1": 722, "symmetry": "Bg", "relative_intensity": null, "raman_active": true, "kinetic_energy": "H 82%", "motion": "turns H₂O groups"}, {"frequency_cm-1": 722, "symmetry": "Ag", "relative_intensity": null, "raman_active": true, "kinetic_energy": "H 88%", "motion": "turns H₂O groups"}, {"frequency_cm-1": 722, "symmetry": "Au (∥ c)", "relative_intensity": 6, "raman_active": false, "kinetic_energy": "H 80%", "motion": "turns H₂O groups"}, {"frequency_cm-1": 755, "symmetry": "Eu (⊥ c)", "relative_intensity": 13, "raman_active": false, "kinetic_energy": "H 76%, O 20%", "motion": "turns H₂O groups"}, {"frequency_cm-1": 792, "symmetry": "Eg", "relative_intensity": null, "raman_active": true, "kinetic_energy": "H 50%, O 40%"}, {"frequency_cm-1": 805, "symmetry": "Au (∥ c)", "relative_intensity": 1, "raman_active": false, "kinetic_energy": "O 78%, H 19%", "motion": "stretches U–O"}, {"frequency_cm-1": 806, "symmetry": "Eu (⊥ c)", "relative_intensity": 73, "raman_active": false, "kinetic_energy": "O 67%, H 18%", "motion": "stretches As–O"}, {"frequency_cm-1": 816, "symmetry": "Bg", "relative_intensity": null, "raman_active": true, "kinetic_energy": "O 78%, As 16%", "motion": "stretches As–O"}, {"frequency_cm-1": 819, "symmetry": "Eg", "relative_intensity": null, "raman_active": true, "kinetic_energy": "H 50%, O 40%"}, {"frequency_cm-1": 821, "symmetry": "Ag", "relative_intensity": null, "raman_active": true, "kinetic_energy": "O 98%", "motion": "stretches U–O"}, {"frequency_cm-1": 861, "symmetry": "Bu", "relative_intensity": null, "raman_active": false, "kinetic_energy": "O 99%", "motion": "stretches As–O"}, {"frequency_cm-1": 885, "symmetry": "Ag", "relative_intensity": null, "raman_active": true, "kinetic_energy": "O 99%", "motion": "stretches As–O and U–O"}, {"frequency_cm-1": 904, "symmetry": "Au (∥ c)", "relative_intensity": 2, "raman_active": false, "kinetic_energy": "O 87%", "motion": "stretches U–O"}, {"frequency_cm-1": 914, "symmetry": "Ag", "relative_intensity": null, "raman_active": true, "kinetic_energy": "O 74%, H 16%", "motion": "stretches U–O"}, {"frequency_cm-1": 933, "symmetry": "Au (∥ c)", "relative_intensity": 12, "raman_active": false, "kinetic_energy": "O 84%", "motion": "stretches U–O and As–O"}, {"frequency_cm-1": 970, "symmetry": "Au (∥ c)", "relative_intensity": 1, "raman_active": false, "kinetic_energy": "H 90%", "motion": "turns H₂O groups"}, {"frequency_cm-1": 994, "symmetry": "Ag", "relative_intensity": null, "raman_active": true, "kinetic_energy": "H 85%", "motion": "turns H₂O groups"}, {"frequency_cm-1": 1676, "symmetry": "Eg", "relative_intensity": null, "raman_active": true, "kinetic_energy": "H 93%", "motion": "bends H₂O groups"}, {"frequency_cm-1": 1680, "symmetry": "Eu (⊥ c)", "relative_intensity": 9, "raman_active": false, "kinetic_energy": "H 93%", "motion": "bends H₂O groups"}, {"frequency_cm-1": 1693, "symmetry": "Bu", "relative_intensity": null, "raman_active": false, "kinetic_energy": "H 94%", "motion": "bends H₂O groups"}, {"frequency_cm-1": 1695, "symmetry": "Bg", "relative_intensity": null, "raman_active": true, "kinetic_energy": "H 94%", "motion": "bends H₂O groups"}, {"frequency_cm-1": 1703, "symmetry": "Ag", "relative_intensity": null, "raman_active": true, "kinetic_energy": "H 94%", "motion": "bends H₂O groups"}, {"frequency_cm-1": 1711, "symmetry": "Au (∥ c)", "relative_intensity": 6, "raman_active": false, "kinetic_energy": "H 93%", "motion": "bends H₂O groups"}, {"frequency_cm-1": 3388, "symmetry": "Au (∥ c)", "relative_intensity": 6, "raman_active": false, "kinetic_energy": "H 95%", "motion": "stretches O–H"}, {"frequency_cm-1": 3389, "symmetry": "Ag", "relative_intensity": null, "raman_active": true, "kinetic_energy": "H 95%", "motion": "stretches O–H"}, {"frequency_cm-1": 3422, "symmetry": "Eg", "relative_intensity": null, "raman_active": true, "kinetic_energy": "H 94%", "motion": "stretches O–H"}, {"frequency_cm-1": 3423, "symmetry": "Eu (⊥ c)", "relative_intensity": 100, "raman_active": false, "kinetic_energy": "H 94%", "motion": "stretches O–H"}, {"frequency_cm-1": 3437, "symmetry": "Bg", "relative_intensity": null, "raman_active": true, "kinetic_energy": "H 93%", "motion": "stretches O–H"}, {"frequency_cm-1": 3447, "symmetry": "Bu", "relative_intensity": null, "raman_active": false, "kinetic_energy": "H 93%", "motion": "stretches O–H"}, {"frequency_cm-1": 3477, "symmetry": "Au (∥ c)", "relative_intensity": 77, "raman_active": false, "kinetic_energy": "H 93%", "motion": "stretches O–H antisymmetrically"}, {"frequency_cm-1": 3493, "symmetry": "Eu (⊥ c)", "relative_intensity": 24, "raman_active": false, "kinetic_energy": "H 94%", "motion": "stretches O–H"}, {"frequency_cm-1": 3495, "symmetry": "Eg", "relative_intensity": null, "raman_active": true, "kinetic_energy": "H 94%", "motion": "stretches O–H"}, {"frequency_cm-1": 3511, "symmetry": "Bg", "relative_intensity": null, "raman_active": true, "kinetic_energy": "H 95%", "motion": "stretches O–H"}, {"frequency_cm-1": 3520, "symmetry": "Ag", "relative_intensity": null, "raman_active": true, "kinetic_energy": "H 93%", "motion": "stretches O–H"}, {"frequency_cm-1": 3541, "symmetry": "Bu", "relative_intensity": null, "raman_active": false, "kinetic_energy": "H 95%", "motion": "stretches O–H"}]}, "structure": {"origin_choice": 2, "cell": {"a": 6.993, "c": 9.052}, "sites": [["Li", "2a", 0.25, 0.75, 0], ["U", "2c", 0.25, 0.25, 0.3889], ["H", "8g", 0.0807, 0.1087, 0.8918], ["H", "8g", 0.0717, 0.8376, 0.2229], ["As", "2b", 0.25, 0.75, 0.5], ["O", "2c", 0.25, 0.25, 0.1914], ["O", "2c", 0.25, 0.25, 0.5863], ["O", "8g", 0.0283, 0.8052, 0.1231], ["O", "8g", 0.0713, 0.6824, 0.6134]], "relaxed_in": "r²SCAN+rVV10", "starting_structure": "a measured one, of the deuterated compound, from the Crystallography Open Database"}, "ground_state": {"method": "r²SCAN+rVV10", "program": "dft", "energy_above_hull_meV_per_atom": 0, "magnetic_order": "none"}, "notes_on_the_results": {"notes": ["The Born charges, as means over directions and each element's atoms, are 1.07 for Li, 4.80 for U, 0.58 for H, 3.68 for As and −1.42 for O. A line's dipole needn't follow from the mean Born charges, since their principal values run from 0.27 to 1.12 for H, from 2.59 to 4.22 for As and from −3.40 to −0.66 for O."]}, "run_times": {"this_property": ["r²SCAN+rVV10 finite-difference Γ-point phonons with their ground state (42 atoms, 36 k-points): 89 min on 16 vCPUs (AMD EPYC).", "r²SCAN DFPT permittivity and Born charges with their ground state (42 atoms, 36 k-points, 144-point k-mesh for the field's response in a reduced basis): 5.1 min on 16 vCPUs (AMD EPYC).", "Together these used 25 vCPU-hours."]}}